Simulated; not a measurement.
{"formula": "PtSiS", "space_group": "Pca2_1", "property": "Seebeck coefficient against doping and temperature", "of": {"carriers": "holes"}, "method": {"name": "Boltzmann equation at a constant relaxation time, on r²SCAN's bands with spin–orbit coupling", "program": "The DFT code and BoltzTraP2 26.3.1", "known_error": "In our only tests with gaps over 1 eV in r²SCAN, on three oxides and TiCoSb, whose gaps reach 2.2 eV, it fell short of all 14 measured coefficients, typically by a third."}, "notes": ["BoltzTraP2 interpolated the bands from 493 k-points that symmetry leaves distinct, and misses further points near the edges by about 3 meV.", "Each mass is that of one parabolic band with as many holes and the same conductivity or Seebeck coefficient.", "The values without an axis are for grains of all orientations side by side.", "While one sign of carrier conducts, the coefficient depends on how the relaxation time changes with energy, and not on its length. The second set of values has scattering in proportion to the density of states, which in doped crystals missed measurements by more, nearly always falling short, and sometimes had the wrong sign.", "Doping only moves the Fermi level in the static crystal's bands, which is crude at 10²¹ per cm³. Phonon drag and polarons are left out, and whether the crystal can be so doped or so heated isn't calculated.", "The remaining notes are on the crystal's structure and ground state.", "The gap in r²SCAN is typically 20 to 30% too narrow, by our tests."], "caution": "Some of these results are doubtful; see the notes after them.", "structure": {"cell": {"a": 5.799, "b": 5.886, "c": 5.746}, "sites": [["Pt", "4a", 0.0119, 0.2383, 0], ["Si", "4a", 0.1074, 0.1322, 0.3893], ["S", "4a", 0.1112, 0.6408, 0.1032]], "relaxed_in": "r²SCAN", "starting_structure": "a calculated one from the Alexandria database"}, "values": {"net_doping_per_cm3": [1e+18, 1e+19, 1e+20, 1e+21], "seebeck_coefficient_microvolt_per_K": {"300 K": [550, 357, 192, 68], "600 K": [679, 482, 290, 124], "900 K": [739, 542, 346, 164]}, "seebeck_coefficient_with_scattering_by_density_of_states_microvolt_per_K": {"300 K": [426, 234, 86, 33], "600 K": [566, 369, 187, 63], "900 K": [640, 447, 255, 96]}, "seebeck_coefficient_by_axis_microvolt_per_K": {"a": {"300 K": [538, 345, 181, 73], "600 K": [676, 478, 288, 129], "900 K": [740, 544, 348, 168]}, "b": {"300 K": [538, 345, 184, 65], "600 K": [670, 473, 282, 120], "900 K": [733, 536, 340, 160]}, "c": {"300 K": [589, 395, 218, 67], "600 K": [695, 497, 301, 123], "900 K": [745, 548, 351, 164]}}, "conductivity_over_relaxation_time_1e18_per_ohm_m_s": {"300 K": [0.054, 0.54, 5.0, 39], "600 K": [0.044, 0.44, 4.2, 36], "900 K": [0.036, 0.36, 3.6, 31]}, "conductivity_over_relaxation_time_by_axis_1e18_per_ohm_m_s": {"a": {"300 K": [0.056, 0.55, 4.9, 37], "600 K": [0.042, 0.42, 4.1, 34], "900 K": [0.035, 0.35, 3.4, 30]}, "b": {"300 K": [0.068, 0.67, 6.0, 43], "600 K": [0.051, 0.51, 4.9, 39], "900 K": [0.041, 0.41, 4.0, 34]}, "c": {"300 K": [0.038, 0.38, 4.1, 39], "600 K": [0.038, 0.38, 3.8, 34], "900 K": [0.033, 0.33, 3.3, 30]}}, "undoped_seebeck_coefficient_microvolt_per_K": {"900 K": -225}, "undoped_seebeck_coefficient_with_scattering_by_density_of_states_microvolt_per_K": {"900 K": -668}, "undoped_seebeck_coefficient_by_axis_microvolt_per_K": {"a": {"900 K": -271}, "b": {"900 K": -28}, "c": {"900 K": -340}}, "undoped_conductivity_over_relaxation_time_1e18_per_ohm_m_s": {"900 K": 0.0017}, "undoped_conductivity_over_relaxation_time_by_axis_1e18_per_ohm_m_s": {"a": {"900 K": 0.0018}, "b": {"900 K": 0.0015}, "c": {"900 K": 0.0019}}, "undoped_carriers_of_each_sign_per_cm3": {"900 K": 1.7e+16}, "fermi_level_below_the_valence_band_top_eV": {"300 K": [-0.09, -0.03, 0.05, 0.17], "600 K": [-0.26, -0.14, -0.01, 0.15], "900 K": [-0.46, -0.28, -0.09, 0.12]}, "conductivity_mass_in_electron_masses": {"300 K": [0.52, 0.53, 0.56, 0.71], "600 K": [0.64, 0.65, 0.66, 0.79], "900 K": [0.77, 0.78, 0.79, 0.9]}, "seebeck_mass_in_electron_masses": {"300 K": [1.5, 1.6, 1.9, 2.3], "600 K": [2.1, 2.1, 2.2, 2.3], "900 K": [2.2, 2.3, 2.3, 2.3]}, "highest_power_factor_over_relaxation_time_1e10_W_per_m_K2_s": {"300 K": 23, "600 K": 56, "900 K": 84}, "doping_at_that_power_factor_per_cm3": {"300 K": 4e+20, "600 K": 7e+20, "900 K": 1e+21}, "seebeck_coefficient_at_that_power_factor_microvolt_per_K": {"300 K": 120, "600 K": 151, "900 K": 164}, "gap_of_these_bands_eV": 1.43}, "ground_state": {"method": "r²SCAN", "program": "dft", "energy_above_hull_meV_per_atom": 0, "magnetic_order": "none"}, "notes_on_the_results": {"notes": ["The bands have a gap of 1.43 eV, against a gap of 1.45 eV without spin–orbit coupling.", "Within 0.3 eV of their top, the valence bands have maxima at a point near k = (0.42, 0.42, 0) (4 valleys, in one spin–orbit branch), at a point near k = (0.43, 0.42, 0) (4 valleys, in one spin–orbit branch, 0.04 eV lower), at a point near k = (0.4, 0, 0.4) (4 valleys, in one spin–orbit branch, 0.05 eV lower), at a point near k = (0, 0.4, 0.38) (4 valleys, in one spin–orbit branch, 0.06 eV lower) and further off at other points. Here k is in the reciprocal axes of the conventional cell. Valleys with a barrier of under 15 meV between them count as one. Where the coupling parts the spins, a valley that is named for a point may lie beside it.", "The undoped values hang on the gap, and the coefficient above all on the assumption that electrons and holes have the same relaxation time. At 900 K they hold only for a perfect crystal, since a real one's defects can outnumber so few carriers. At 300 and 600 K the gap is too wide for the sums to give them.", "The highest power factor is sought among the dopings of 10¹⁷ to 10²¹ per cm³ that give the coefficient the carriers' own sign, and leave the Fermi level within 0.5 eV of the gap. At 900 K it is still rising at one of those limits."]}, "run_times": {"this_property": ["r²SCAN+SOC single point with band energies, 4 runs (12 atoms, 54 k-points): from 16 s (bands at 45 k-points) to 73 s (bands at 262 k-points) on 16 vCPUs (AMD EPYC), summing to 2.5 min.", "BoltzTraP2, band interpolation and Boltzmann transport (12 atoms, 24 bands, 493 irreducible k-points): 27 s on 4 vCPUs (AMD EPYC).", "BoltzTraP2, band interpolation and search for valleys (12 atoms, 24 bands, 493 irreducible k-points): 23 s on 4 vCPUs (AMD EPYC).", "Together these used 44 vCPU-minutes."]}}